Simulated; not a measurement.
{"material": "amorphous Zn₅₆Sn₃₄W₁₀ oxide", "family": "amorphous oxide semiconductors", "design": {"base": "Zn", "second": "Sn", "second_percent": 34, "third": "W", "third_percent": 10, "fourth": null, "fourth_percent": 0}, "nominal_atomic_percent": {"O": 60.63, "Sn": 13.39, "W": 3.94, "Zn": 22.05}, "method": "One cell of this glass, which learned potentials quenched from the melt and DFT then relaxed. One cell's values scatter about the glass's. Springs kept the hot anions from pairing. So fast a quench leaves more disorder than a real glass has, and the composition may really crystallise or unmix. VASP then calculated the cells in r²SCAN+rVV10 at one k-point, without spin. A cell counts as relaxed if no force is over 0.15 eV/Å. A learned potential proposes how the ions follow a strain or a field, and directions in which it slides are pinned. That can leave one cell's modulus a fifth too high. The moduli are Voigt's averages, an upper bound. Neighbours are counted within 1.32 times the cation's usual distance to its three nearest anions, and their means are over the cations. The mean bond length averages each kind of bond's median. The formation energy is from the elements' crystals and molecules, whose runs had their own cutoff and k-meshes, with no correction. The electrons' responses are plain r²SCAN's. ε∞ is from our DFT code, by perturbation theory on a 3×3×3 mesh, with the cells as VASP had relaxed them. The ions' part of κ is VASP's, with Born charges from a finite field at one k-point. The spectrum is VASP's, of independent electrons on a 3×3×3 mesh, with the empty bands raised by HSE06's shift. Tauc's line is fitted where α is 30,000 to 200,000 per cm, and no gap is given where it ends well below the cells' lowest transitions. The index is at 633 nm, from our DFT code's ε∞, with that spectrum's dispersion.", "check_against_measurements": {"summary": "Against measurements on dense films and bulk glasses of oxides and oxynitrides, this method's mean error, and its root-mean-square error in a change, were: density 1% low and 5% (45 cases); Young's modulus 18% low and 21% (29 cases); index 1% high and 3% (34 cases); dielectric constant κ 3% low and 37% (76 cases); Tauc gap 13% low and 23% (31 cases, and 1 with no value). Over amorphous materials of all sorts, they were 1% high and 2% for 50 bond lengths, and 1% high and 13% for 53 coordination numbers. No formation energy or thermal conductivity was compared. Those cases had ε∞ from VASP's finite field at one k-point, so the index and κ with our DFT code's ε∞ haven't been compared with measurements.", "properties": {"density": {"bar": "met", "least_change_taken_as_resolved": "12%"}, "Young's modulus": {"bar": "missed, with an error in a change of 21% (23% among films), against a bar of 11% and 64% for predicting no change", "least_change_taken_as_resolved": "26%"}, "refractive index": {"bar": "missed, with an error in a change of 4.1% among films, against a bar of 3.5% and 19% for predicting no change", "least_change_taken_as_resolved": "7%"}, "dielectric constant κ": {"bar": "missed, with an error in a change of 37% (45% among films), against a bar of 15% and 90% for predicting no change", "least_change_taken_as_resolved": "57%"}, "mean bond length": {"bar": "missed, with an error in a change of 2.7% among films, against a bar of 2% and 22% for predicting no change", "least_change_taken_as_resolved": "4%"}, "mean coordination number": {"bar": "missed, with an error in a change of 13% (15% among films), against a bar of 10% and 69% for predicting no change", "least_change_taken_as_resolved": "17%"}}}, "atoms_in_the_cell": {"O": 60, "Sn": 13, "W": 4, "Zn": 22}, "density_g_per_cm3": 6.395, "youngs_modulus_gpa": 103.849, "mean_coordination": 5.103, "mean_bond_length_angstrom": 2.022, "formation_energy_ev_per_atom": -1.764, "static_dielectric_constant": 15.267, "refractive_index": 2.115, "tauc_gap_ev": 3.133, "bulk_modulus_gpa": 102.656, "shear_modulus_gpa": 39.0, "electronic_dielectric_constant": 4.269, "hse06_gap_between_levels_at_gamma_ev": 2.884, "failures": [], "structure_from_the_learned_potential": {"cubic_cell_side_angstrom": 10.689, "positions_angstrom": {"O": [[2.789, 7.715, 5.99], [3.543, 8.893, 8.257], [9.522, 9.103, 9.639], [0.477, 5.47, 8.46], [5.704, 5.829, 5.3], [6.544, 3.469, 6.637], [2.471, 2.197, 9.6], [6.836, 1.642, 10.129], [3.322, 5.515, 10.611], [9.483, 1.116, 9.349], [8.339, 3.74, 1.521], [9.829, 0.37, 6.833], [8.784, 5.827, 7.132], [0.758, 0.771, 0.773], [5.703, 9.121, 6.349], [3.347, 3.834, 4.101], [0.538, 6.597, 0.655], [0.781, 8.212, 7.762], [0.221, 8.922, 2.459], [1.659, 0.14, 8.233], [7.222, 0.896, 7.304], [3.859, 7.724, 1.011], [8.706, 6.171, 2.434], [3.605, 5.064, 6.887], [4.045, 10.494, 0.36], [8.823, 1.781, 4.148], [4.879, 0.879, 8.312], [6.871, 9.383, 9.388], [6.159, 6.589, 10.528], [1.026, 4.894, 5.366], [10.054, 3.743, 10.208], [5.782, 9.37, 2.579], [2.898, 9.506, 2.726], [0.991, 9.679, 5.572], [4.223, 2.173, 6.127], [5.012, 4.18, 1.196], [3.274, 10.45, 6.03], [0.999, 1.508, 4.021], [5.662, 1.281, 1.928], [8.398, 8.736, 6.876], [2.796, 3.002, 1.642], [1.344, 9.021, 10.687], [5.902, 6.792, 7.807], [2.298, 6.534, 2.975], [8.962, 6.159, 9.95], [4.948, 3.727, 9.042], [0.264, 3.987, 2.332], [8.466, 4.455, 4.599], [7.63, 7.398, 4.497], [6.034, 3.591, 3.923], [7.66, 3.996, 9.104], [5.611, 6.283, 2.549], [8.809, 9.808, 4.05], [3.789, 1.0, 3.445], [10.385, 7.238, 4.753], [8.778, 0.797, 1.383], [9.74, 3.309, 7.586], [6.455, 0.607, 4.703], [8.538, 8.714, 1.386], [1.584, 2.694, 6.995]], "Sn": [[0.196, 1.615, 7.953], [5.216, 0.38, 6.251], [6.384, 2.451, 8.355], [1.841, 7.957, 1.647], [7.035, 5.565, 3.761], [8.469, 10.241, 8.231], [9.202, 8.01, 3.204], [9.803, 5.195, 1.007], [10.09, 9.975, 0.792], [8.588, 2.35, 0.097], [3.551, 3.547, 10.485], [4.81, 4.036, 5.669], [4.592, 2.814, 2.757]], "W": [[4.808, 6.209, 0.939], [9.44, 4.845, 8.524], [4.471, 10.421, 2.167], [2.216, 9.186, 7.071]], "Zn": [[2.168, 0.162, 10.228], [7.247, 9.38, 5.153], [1.778, 4.745, 7.225], [2.045, 4.674, 2.749], [6.135, 5.297, 8.926], [9.87, 5.423, 5.385], [1.64, 6.739, 4.775], [10.176, 8.542, 6.208], [1.071, 2.042, 2.11], [7.648, 0.57, 3.003], [7.324, 7.029, 6.5], [10.107, 0.461, 4.84], [7.94, 7.91, 10.42], [0.347, 7.599, 9.585], [5.663, 0.099, 10.03], [4.428, 6.829, 6.447], [5.486, 8.627, 8.262], [7.477, 2.413, 5.313], [2.228, 10.644, 4.293], [1.704, 3.004, 5.028], [3.154, 1.748, 7.798], [9.317, 3.316, 3.216]]}}, "structure_relaxed_by_dft": {"cubic_cell_side_angstrom": 10.669, "positions_angstrom": {"O": [[2.783, 7.718, 5.975], [3.532, 8.872, 8.262], [9.508, 9.087, 9.611], [0.481, 5.455, 8.466], [5.686, 5.826, 5.268], [6.519, 3.478, 6.632], [2.434, 2.211, 9.576], [6.812, 1.663, 10.129], [3.326, 5.528, 10.573], [9.449, 1.114, 9.341], [8.314, 3.727, 1.534], [9.81, 0.38, 6.83], [8.774, 5.825, 7.115], [0.746, 0.773, 0.754], [5.674, 9.089, 6.325], [3.343, 3.82, 4.09], [0.561, 6.556, 0.665], [0.766, 8.187, 7.739], [0.235, 8.904, 2.454], [1.648, 0.134, 8.229], [7.208, 0.904, 7.294], [3.857, 7.741, 0.995], [8.697, 6.15, 2.435], [3.6, 5.076, 6.873], [4.039, 10.488, 0.362], [8.795, 1.774, 4.151], [4.866, 0.886, 8.304], [6.852, 9.368, 9.37], [6.161, 6.584, 10.499], [1.033, 4.876, 5.347], [10.028, 3.722, 10.193], [5.803, 9.328, 2.566], [2.909, 9.479, 2.744], [0.982, 9.675, 5.569], [4.214, 2.179, 6.112], [4.991, 4.19, 1.203], [3.26, 10.441, 6.031], [0.983, 1.505, 4.009], [5.68, 1.252, 1.949], [8.375, 8.723, 6.857], [2.789, 2.985, 1.635], [1.348, 8.988, 10.66], [5.893, 6.783, 7.782], [2.337, 6.515, 2.962], [8.958, 6.146, 9.939], [4.928, 3.715, 9.027], [0.264, 3.974, 2.327], [8.447, 4.439, 4.609], [7.623, 7.385, 4.486], [6.032, 3.58, 3.908], [7.644, 4.01, 9.077], [5.62, 6.291, 2.539], [8.796, 9.79, 4.037], [3.78, 0.996, 3.424], [10.383, 7.218, 4.725], [8.762, 0.774, 1.386], [9.715, 3.293, 7.569], [6.429, 0.601, 4.7], [8.53, 8.679, 1.375], [1.572, 2.687, 6.983]], "Sn": [[0.197, 1.61, 7.961], [5.193, 0.376, 6.245], [6.373, 2.456, 8.344], [1.844, 7.932, 1.641], [7.031, 5.551, 3.748], [8.453, 10.222, 8.211], [9.188, 7.997, 3.193], [9.785, 5.176, 1.009], [10.076, 9.942, 0.779], [8.577, 2.331, 0.12], [3.524, 3.555, 10.465], [4.793, 4.042, 5.652], [4.586, 2.8, 2.747]], "W": [[4.802, 6.215, 0.936], [9.408, 4.831, 8.506], [4.477, 10.374, 2.165], [2.202, 9.177, 7.075]], "Zn": [[2.17, 0.155, 10.209], [7.222, 9.362, 5.126], [1.776, 4.747, 7.217], [2.037, 4.657, 2.761], [6.107, 5.294, 8.903], [9.861, 5.419, 5.368], [1.657, 6.718, 4.765], [10.148, 8.52, 6.181], [1.071, 2.023, 2.105], [7.618, 0.578, 2.996], [7.316, 7.024, 6.485], [10.084, 0.46, 4.838], [7.907, 7.884, 10.395], [0.345, 7.549, 9.559], [5.657, 0.106, 10.014], [4.431, 6.855, 6.404], [5.466, 8.604, 8.253], [7.459, 2.426, 5.308], [2.214, 10.624, 4.289], [1.702, 2.986, 5.023], [3.157, 1.781, 7.787], [9.317, 3.304, 3.234]]}}, "run_times": ["r²SCAN response to a field in our DFT code, 4 runs (99 to 102 atoms): 29 to 33 s each on one H100."]}